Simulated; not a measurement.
{"fragment": "CH3CHNH", "formula": "C2H5N", "face": "Rh(111)", "about": "Part of a network of reactions for the thermal atomic layer deposition of Rh on itself. The slab was cut from the crystal at rev-vdW-DF2's lattice (a = 3.811 Å), and is 6.6 Å thick, with its lowest 50% of atoms held. In rev-vdW-DF2's tests of this slab with Cl, CO and an adatom, a finer k-mesh than the energies' moved an energy of adsorption by up to 0.01 eV (0.6%), a wider cell (where the site was the same) by 0.04 eV (2.1%), and more held layers by 0.06 eV (3.0%), where the percentages are of those energies' mean size. The clean slab has no moment in rev-vdW-DF2, but r²SCAN+rVV10 has a magnetic state that is 3 meV an atom lower, which isn't used.", "method": "Plane-wave PAW DFT. rev-vdW-DF2 made the structures and vibrations, from starts that learned potentials proposed, and r²SCAN+rVV10, optB88-vdW and RPBE are single points on those structures. optB88-vdW is close kin to rev-vdW-DF2, so their agreement shows little, and RPBE has no dispersion, so it binds large fragments too weakly. A star marks what is adsorbed. Each fragment is alone in its cell on a clean face, where a film that grows is crowded and rough. Energies are electronic, with no zero-point energy unless they say so. The slab is Rh64, with its lowest 32 atoms held, in a cell of 1.01 nm² by 25 Å, with a dipole correction. Its k-mesh is 2×2 shifted for structures and 3×3 shifted for energies, which are extrapolated from a Gaussian smearing of 0.2 eV. Each energy had a search for lower electronic states. rev-vdW-DF2's also tested for a magnet, and the other methods have spin only where it found one. Free molecules and solids were relaxed in rev-vdW-DF2 too, in cells and meshes of their own, and each method has one cutoff for them and the slab. Atoms count as bonded within 1.22 times the sum of their covalent radii plus 0.1 Å, and hollows of different stacking aren't told apart. Wavenumbers are with the slab held still, so by the reduced mass the stretch of a bond to one of its atoms is too low, by up to about half where that atom is much the lighter.", "search": "The learned potential PET-MAD relaxed 112 starts, which were made by docking it at random sites. It then tried 64 changes to the lowest. Another learned potential relaxed 144 more starts. DFT relaxed 5 of the proposed structures.", "known_errors": ["Against 9 binding energies of H, O and small molecules on Ru, Rh and Ir, derived from measurements, the mean absolute error was 0.33 eV (29% of the mean size) in rev-vdW-DF2, 0.49 (43%) in r²SCAN+rVV10, 0.33 (29%) in optB88-vdW and 0.29 (25%) in RPBE. In rev-vdW-DF2, all of them were too strong. RPBE's error is mostly that of NH₃ and two alkanes, which it binds too weakly or not at all. In rev-vdW-DF2, 7 differences between them of over 0.2 eV (0.61 on average) were 25% off, and 100% had the right sign. So rev-vdW-DF2 missed our pass mark (0.2 eV and 25%, with differences under 50% off and 85% right in sign). Trends between faces are barely tested. No measured case had a halogen, a precursor or a large ligand, or was on Mo or a compound.", "A random 75 early fragments were searched again, about three times as hard and from another seed. In rev-vdW-DF2 that found a state over 0.1 eV lower (3% of a mean formation energy) in 6 of them, by at most 0.8 eV. The larger ones among them had had about 50 to 65 starts on PET-MAD, where later ones have 112."], "adsorption_energy_eV": {"reaction": "CH3CHNH(g) → CH3CHNH*", "rev-vdW-DF2": -1.63, "r²SCAN+rVV10": -1.88, "optB88-vdW": -1.58, "RPBE": -0.51, "range": "1.37 eV, 98% of their mean size (0.30 eV without RPBE)", "signs": "agree"}, "formation_energy_eV": {"reaction": "2 CH4(g) + NH3(g) → CH3CHNH* + 3 H2(g)", "rev-vdW-DF2": 1.1, "r²SCAN+rVV10": 1.18, "optB88-vdW": 1.1, "RPBE": 2.4, "range": "1.30 eV, 90% of their mean size (0.08 eV without RPBE)", "signs": "agree"}, "desorption": {"about": "Whole, by detailed balance with an ideal gas, assuming that every collision sticks with no barrier, on 15 sites a nm². It may react sooner. The adsorbate's atoms vibrate harmonically on a rigid slab, with imaginary modes and those under 50 cm⁻¹ raised to that, which understates the entropy of what is loosely bound.", "°C": [200, 300, 400], "rev-vdW-DF2_zero_point_change_on_adsorbing_eV": 0.03, "free_energy_of_adsorption_at_10_Pa_eV": {"rev-vdW-DF2": [-0.27, 0.01, 0.28], "r²SCAN+rVV10": [-0.52, -0.24, 0.03], "optB88-vdW": [-0.22, 0.06, 0.33]}, "log10_rate_constant_per_s": {"rev-vdW-DF2": [1.2, 4.1, 6.1], "r²SCAN+rVV10": [-1.5, 1.9, 4.2], "optB88-vdW": [1.7, 4.6, 6.5], "range": [3.2, 2.7, 2.3]}, "unbound_at_this_structure_or_too_weakly_bound_for_a_rate_in": ["RPBE"]}, "in_rev-vdW-DF2": {"bonded": "C to 1 Rh; N to 2 Rh", "bonds_to_the_slab_Å": {"C5–Rh(s)": [2.09], "N7–Rh(s)": [2.06, 2.06]}, "own_bonds_Å": {"C1–H2": 1.11, "C1–H3": 1.1, "C1–H4": 1.1, "C1–C5": 1.51, "C5–H6": 1.1, "C5–N7": 1.44, "N7–H8": 1.03}, "bader_charge_e": -0.26, "bader_charges_e": {"C1": 0.01, "H2": 0.0, "H3": 0.01, "H4": 0.02, "C5": 0.25, "H6": 0.03, "N7": -0.96, "H8": 0.38}, "work_function_eV": {"clean": 5.43, "with_it": 4.73}, "d_band_centre_of_the_bonded_atoms_when_clean_eV": -1.77, "largest_move_of_a_slab_atom_Å": 0.12, "wavenumbers_cm-1": "103 145 215 233 281 421 463 542 622 842 874 990 1063 1069 1163 1278 1339 1404 1413 2874 2898 2927 3012 3300", "poses_and_their_eV_above_it_on_the_structures_mesh": [["C to 1 Rh; N to 2 Rh", 0.0], ["N to 1 Rh", 0.22], ["C to 1 Rh; N to 2 Rh", 0.23]], "structure_Å": "C1 0.00 0.00 2.94; H2 -0.50 0.22 3.91; H3 0.30 0.96 2.49; H4 0.91 -0.58 3.15; C5 -0.93 -0.78 2.04; H6 -1.16 -1.78 2.46; N7 -2.13 -0.10 1.64; H8 -2.73 0.29 2.38; Rh(s) -0.25 -1.17 0.10; Rh(s) -1.67 1.18 0.08; Rh(s) -3.00 -1.13 0.08"}, "run_times": ["a search for a fragment's poses with the learned potential PET-MAD (72 atoms): 367 s on 16 vCPUs (AMD EPYC).", "relaxations with a learned potential, and not DFT (72 atoms): 27 s on one shared H100.", "rev-vdW-DF2 relaxation of a slab, 6 runs (64 to 72 atoms): 27 to 253 s each on 16 vCPUs (AMD EPYC).", "rev-vdW-DF2 single point on a slab, with a search for lower electronic states, 3 runs (64 to 72 atoms): 18 to 341 s each on 16 vCPUs (AMD EPYC).", "r²SCAN+rVV10 single point on a slab, with a search for lower electronic states, 2 runs (64 to 72 atoms): 101 to 179 s each on 16 vCPUs (AMD EPYC).", "optB88-vdW single point on a slab, with a search for lower electronic states, 2 runs (64 to 72 atoms): 40 to 77 s each on 16 vCPUs (AMD EPYC).", "RPBE single point on a slab, with a search for lower electronic states, 2 runs (64 to 72 atoms): 29 to 45 s each on 16 vCPUs (AMD EPYC).", "rev-vdW-DF2 force constants of an adsorbate by finite differences in the DFT code, 2 runs (72 atoms): 444 to 567 s each on 16 vCPUs (AMD EPYC)."]}